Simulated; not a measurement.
{"formula": "Sn", "space_group": "P6_3/mmc", "property": "band gap", "method": {"name": "HSE06, without phonons or spin–orbit coupling", "program": "dft", "known_error": "In our tests HSE06 closed several narrow gaps, of up to 0.3 eV, and an optical one of 0.75 eV. A zero can also be false where the real crystal has a lower symmetry."}, "notes": ["The remaining notes are on the crystal's structure and ground state.", "r²SCAN puts grey tin, the reference for Sn, about 0.1 eV per atom too far below white tin, the metal (against the real difference in Mehl et al., arXiv:2010.07168). So a metal's formation energy can be about 0.1 eV too high for each Sn atom, as our fit to measured intermetallics also finds, with a wide scatter. That changes its energy above the hull only where elemental Sn is a competing phase."], "caution": "The crystal's structure or ground state is in some doubt; see the notes after the results.", "values": {"band_gap_eV": 0.0, "band_gap_with_spin_orbit_eV": null}, "measured": ["Measured on Sn (α, Fd-3m): band gap 0.0 eV (300 K).", "Measured on Sn (α): band gap 0.0 eV (300 K, direct)."], "structure": {"cell": {"a": 3.367, "c": 11.06}, "sites": [["Sn", "2a", 0, 0, 0], ["Sn", "2c", "1/3", "2/3", 0.25]], "relaxed_in": "r²SCAN", "starting_structure": "a calculated one from the Open Quantum Materials Database"}, "ground_state": {"method": "r²SCAN", "program": "dft", "energy_above_hull_meV_per_atom": 247, "band_gap_eV": 0.0, "band_gap_with_spin_orbit_eV": 0.0, "magnetic_order": "none"}, "notes_on_the_results": {"notes": ["HSE06 with spin–orbit coupling wasn't run, since so plain a metal would have no gap with it either.", "The remaining notes are on the crystal's structure and ground state.", "Another structure of this formula, a measured one (COD 9008568) in space group Fd-3m, lies 247 meV per atom below the crystal."]}, "run_times": {"this_property": ["HSE06 single point with band energies (4 atoms, 192 k-points, bands at 4 k-points): 14 s on 16 vCPUs (AMD EPYC)."]}}